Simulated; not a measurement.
{"formula": "Fe6CoAl", "space_group": "P4/mmm", "property": "plasma frequency and Fermi velocity", "method": {"name": "r²SCAN", "program": "The DFT code and BoltzTraP2 26.3.1", "known_error": "In our tests on 28 metals, its plasma frequencies missed the measured ones by 13% in the median and were mostly too high, most of all in the magnets Fe and FeSn, at 1.7 and 2.6 times the measured."}, "notes": ["BoltzTraP2 interpolated the bands from 205 irreducible k-points. The sums over the Fermi surface are at 300 K, without spin–orbit coupling. The plasma frequency is Drude's, unscreened. All electrons are taken to have one mean free path λ, which isn't calculated. Correlations that make electrons heavier are left out.", "These are the figures of the magnetic order that is given, and can change much with that order.", "The remaining notes are on the crystal's structure and ground state.", "r²SCAN puts the magnetic metals Cr, Fe and Co too low in energy beside many of their compounds, so one that has been made can seem unstable, most of all where that element is among its competing phases.", "r²SCAN can give a metal moments that are too large, or that the real one lacks, and can choose the wrong order."], "structure": {"cell": {"a": 4.067, "c": 5.734}, "sites": [["Fe", "1a", 0, 0, 0], ["Fe", "1d", 0.5, 0.5, 0.5], ["Fe", "4i", 0, 0.5, 0.2605], ["Co", "1b", 0, 0, 0.5], ["Al", "1c", 0.5, 0.5, 0]], "relaxed_in": "r²SCAN", "starting_structure": "a calculated one from the Open Quantum Materials Database"}, "values": {"plasma_frequency_eV": 5.53, "rms_fermi_velocity_1e5_m_per_s": 6.02, "resistivity_times_mean_free_path_1e-16_ohm_m2": 12.0, "lowest_plasma_frequency_eV": 5.39, "highest_plasma_frequency_eV": 5.8, "resistivity_times_mean_free_path_along_best_axis_1e-16_ohm_m2": 11.3, "resistivity_times_mean_free_path_along_worst_axis_1e-16_ohm_m2": 12.4, "spin_polarisation_of_current_percent": 84}, "ground_state": {"method": "r²SCAN", "program": "dft", "energy_above_hull_meV_per_atom": 23, "magnetic_order": "ferromagnetic"}, "notes_on_the_results": {"notes": ["The plasma frequency is 5.39 eV in the ab plane and 5.80 along c, with a root mean square of 5.53.", "The resistivity times λ is 12.4 × 10⁻¹⁶ Ω m² in the ab plane and 11.3 along c, with a harmonic mean of 12.0.", "The mean plasma frequency is 5.30 eV for the majority spin and 1.57 eV for the minority spin, which add in squares. In these sums the two spins have 0.15 and 0.23 states per eV and atom, with root-mean-square velocities of 9.18 and 2.20 × 10⁵ m/s. With one relaxation time, the current's spin polarisation is 84%, in favour of the majority spin."]}, "run_times": {"this_property": ["r²SCAN single point with band energies, 3 runs (8 atoms, 864 k-points, spin-polarised): from 10 s (bands at 90 k-points) to 16 s (bands at 320 k-points) on 16 vCPUs (AMD EPYC), summing to 38 s.", "BoltzTraP2, band interpolation and Boltzmann transport, 2 runs (8 atoms, 14 bands): 25 s (90 irreducible k-points) and 26 s (205 irreducible k-points) on 4 vCPUs (Intel Xeon).", "Together these used 14 vCPU-minutes."]}}